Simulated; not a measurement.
{"formula": "CrCoAlB2", "space_group": "Amm2", "property": "orbital make-up of the electronic states", "method": {"name": "r²SCAN, with Löwdin's projections of the states", "program": "our DFT code", "known_error": "In our tests on 61 crystals, our DFT code and VASP agreed within 0.05 eV on a centre and 1 point on a share nine times in ten, but another choice of orbitals often changes a share by 10 to 60% of itself, and typically moves a centre by 0.1 eV, or by 0.3 for an early metal's d and 0.7 for a metal's p."}, "notes": ["Our DFT code projects the states on free atoms' orbitals, made orthogonal by Löwdin's method, and our own script averages over energy, so counts and shares are approximate.", "A shell's centre is the mean energy of the middle 80% of its filled states, over all its element's atoms, and its marks are the means around their 10% and 90% points. Its count includes its share of the bonds, so a formally empty shell has one too.", "Energies are from the Fermi level, and states are counted down to −12 eV, or −17 for Cr 3d, Al 3p and B 2p. A shell may have gaps between its marks, so its centre is a mean and needn't be a level. Weight in a distant band can pull a mark far out, and the centre too.", "Densities of states are of both spins, and are converged to about 5%, except beside narrow peaks and in dips. Those at the Fermi level are averaged over about 0.1 eV, so beside a steep edge they take in its tail.", "The rest of the states lies in shells that aren't named, such as most elements' outer s, or in no orbital, as between the atoms. Most metals' empty p shells aren't projected on, so their neighbours' counts and shares take in part of that weight.", "The remaining notes are on the crystal's structure and ground state.", "r²SCAN puts the magnetic metals Cr, Fe and Co too low in energy beside many of their compounds, so one that has been made can seem unstable, most of all where that element is among its competing phases.", "r²SCAN can give a metal moments that are too large, or that the real one lacks, and can choose the wrong order."], "caution": "The crystal's structure or ground state is in some doubt; see the notes after the results.", "values": {"filled_shells": {"Cr 3d": {"electrons_per_atom": 5.3, "centre_eV": -2.55, "lower_mark_eV": -6.5, "upper_mark_eV": -0.5}, "Co 3d": {"electrons_per_atom": 7.9, "centre_eV": -2.4, "lower_mark_eV": -5.1, "upper_mark_eV": -0.6}, "Al 3p": {"electrons_per_atom": 2.1, "centre_eV": -4.58, "lower_mark_eV": -9.3, "upper_mark_eV": -1.7}, "B 2p": {"electrons_per_atom": 2.6, "centre_eV": -5.78, "lower_mark_eV": -10.3, "upper_mark_eV": -2.3}}, "states_at_the_fermi_level_per_eV_per_atom": 0.23, "mean_states_per_eV_per_atom_in_ranges_from_the_fermi_level": {"−1.5 to 0 eV": 0.69, "−0.3 to 0 eV": 0.38, "0 to 0.3 eV": 0.35, "0 to 1.5 eV": 0.41}, "shares_at_the_fermi_level_percent": {"Cr 3d": 42, "Co 3d": 37, "B 2p": 12, "Al 3p": 5, "the rest": 3}, "states_at_the_fermi_level_per_eV_per_atom_of_its_element": {"Cr 3d": 0.49, "Co 3d": 0.43, "Al 3p": 0.063, "B 2p": 0.069}}, "structure": {"cell": {"a": 2.916, "b": 2.888, "c": 10.992}, "sites": [["Cr", "2a", 0, 0, 0], ["Co", "2a", 0, 0, 0.3003], ["Al", "2b", 0.5, 0, 0.6522], ["B", "2b", 0.5, 0, 0.4433], ["B", "2b", 0.5, 0, 0.8551]], "relaxed_in": "r²SCAN", "starting_structure": "a calculated one from the Open Quantum Materials Database"}, "ground_state": {"method": "r²SCAN", "program": "our DFT code", "energy_above_hull_meV_per_atom": 111, "magnetic_order": "antiferromagnetic"}, "notes_on_the_results": {"notes": ["Within 1.5 eV of the Fermi level the density of states, per eV and atom and averaged over about 0.1 eV, is highest (0.85) at −0.50 eV. It stays above half of that from −2.03 to −0.18 eV, which reaches beyond those 1.5 eV. Within 1.5 eV of the Fermi level it is lowest (0.19) at +0.55 eV.", "The remaining notes are on the crystal's structure and ground state.", "Against the structure on which the magnetic orders were first compared, the lowest one's relaxation strains the crystal by up to 1.0% and shifts atoms by up to 0.07 Å."]}, "run_times": {"this_property": ["Our DFT code, r²SCAN single point with density of states (10 atoms, 567 k-points, 3,072-point k-mesh for the density of states, spin-polarised): 35 s on 16 vCPUs (AMD EPYC)."]}}